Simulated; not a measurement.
{"formula": "ZnInAlTe3Se", "space_group": "P1", "property": "surface energy and band edges", "of": {"face": "(0 0 1)", "terminations": ["half a plane of In, with 2 Te at 1.53 Å beneath it as cut", "half a plane of In, with Te at 1.40 Å beneath it as cut"]}, "method": {"name": "r²SCAN+rVV10 on a slab, with HSE06 for the band edges that are marked so", "program": "dft", "known_error": "In our tests on ten faces, ionisation energies were on average 0.4 eV off in HSE06 and 0.8 in r²SCAN, and up to 1.1 and 1.7 too low (MgO), and seven faces' affinities 0.3 and 0.4 eV off on average, and up to 0.9 and 1.2; the surface energy is untested."}, "notes": ["The band edges are the crystal's own, and leave out the face's states in the gap, which either side may hold.", "The cut leaves half of one plane on each side, and a face that ends in a whole plane can have very different values.", "The cut breaks 4.3 In–Te (2.78 to 2.80 Å) and 1.4 In–Se (2.63 Å) bonds per nm², for the two new faces together.", "The slab's two sides differ, so its energy and stress are their means, and any pair of numbers is in the order of the terminations.", "The slab is bare and stoichiometric. A learned potential (PET-OMat) chose its cut and starting positions, from which r²SCAN+rVV10 relaxed it, with its middle held. A reconstruction may have been missed.", "The remaining notes are on the crystal's structure and ground state.", "The gap in r²SCAN+rVV10 is typically 20 to 30% too narrow, by our tests.", "With spin–orbit coupling a gap in r²SCAN+rVV10 is usually too narrow, so it needn't be nearer the real one than the gap without."], "caution": "Some of these results are doubtful; see the notes after them.", "structure": {"cell": {"a": 5.923, "b": 5.919, "c": 7.312, "alpha": 66.11, "beta": 66.42, "gamma": 89.5}, "sites": [["Zn", "1a", 0, 0, 0], ["In", "1a", 0.7546, 0.2362, 0.4863], ["Al", "1a", 0.5191, 0.4771, 0.0029], ["Te", "1a", 0.1608, 0.6351, 0.2533], ["Te", "1a", 0.3626, 0.401, 0.7401], ["Te", "1a", 0.9152, 0.8378, 0.7411], ["Se", "1a", 0.6182, 0.1055, 0.2369]], "relaxed_in": "r²SCAN+rVV10", "starting_structure": "a calculated one from the Open Quantum Materials Database", "slab": {"atoms": 56, "thickness_A": 24.1, "surface_cell": {"a": 5.92, "b": 11.85, "gamma": 90.5}}}, "values": {"mean_surface_energy_J_per_m2": 0.62, "ionisation_energy_eV": [5.13, 5.11], "electron_affinity_eV": [3.51, 3.49], "ionisation_energy_hse06_eV": [5.3, 5.27], "electron_affinity_hse06_eV": [3.26, 3.22], "empty_surface_states_below_conduction_bottom_eV": 0.53, "mean_tensile_surface_stress_averaged_over_directions_N_per_m": 1.2, "outer_atoms_move_out_from_slab_middle_A": [{"In": 0.1}, {"In": 0.16}]}, "ground_state": {"method": "r²SCAN+rVV10", "program": "dft", "energy_above_hull_meV_per_atom": 32, "magnetic_order": "none"}, "notes_on_the_results": {"notes": ["Relaxing forms new Te–Se bonds of 2.66 Å.", "It moves In atoms by up to 1.3 Å, so the values are of a face that has rearranged, and may no longer end as it was cut.", "The surface stress isn't converged with thickness: a thinner slab gives 1.4 N/m.", "The values leave out spin–orbit coupling, which takes the crystal's gap from 1.62 to 1.42 eV, and can move both band edges.", "Another cut of this face, which the learned potential puts about as low or lower, wasn't calculated to the end or failed a check."]}, "run_times": {"this_property": ["The learned potential PET-OMat, first guess at the structure, which DFT may not use (7 atoms): 11 s on 4 vCPUs (AMD EPYC).", "The learned potential PET-OMat, screening and relaxations of candidate slabs, 5 runs (at most 128 atoms): from 48 s (1 face) to 2.8 min (13 faces) on 16 vCPUs, summing to 6.4 min.", "r²SCAN+rVV10 single point, 30 runs: from 8 s (14 atoms, 90 k-points) to 9.7 min (56 atoms, 50 k-points, cell with vacuum) on 16 vCPUs, summing to 58 min.", "r²SCAN+rVV10 single point, 6 runs: from 27 s to 66 s (both of those: 7 atoms, 60 k-points) on 4 vCPUs (Intel Xeon), summing to 4.3 min.", "r²SCAN+rVV10 relaxation in a fixed cell, 2 runs (cell with vacuum): 78 s (42 atoms, 6 k-points, 5 steps) and 2.8 min (56 atoms, 8 k-points, 6 steps) on 16 vCPUs (Intel Xeon).", "r²SCAN+rVV10 single point with band energies (56 atoms, 15 k-points, bands at 22 k-points, cell with vacuum): 1.7 min on 16 vCPUs (AMD EPYC).", "r²SCAN+rVV10 single point with band energies, 2 runs (7 atoms, bands at 1 k-point): 22 s (36 k-points) and 26 s (48 k-points) on 4 vCPUs (Intel Xeon).", "HSE06 single point with band energies (7 atoms, 48 k-points, bands at 3 k-points): 27 s on 16 vCPUs (AMD EPYC).", "HSE06 single point (42 atoms, 6 k-points, cell with vacuum): 2.9 min on 16 vCPUs (Intel Xeon).", "Together these used 20 vCPU-hours.", "These runs were for 10 cuts of its faces together."]}}